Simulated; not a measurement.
{"formula": "BaLaMg2Sn2", "space_group": "P-3m1", "property": "orbital make-up of the electronic states", "method": {"name": "r²SCAN, with Löwdin's projections of the states", "program": "our DFT code", "known_error": "In our tests on 61 crystals, our DFT code and VASP agreed within 0.05 eV on a centre and 1 point on a share nine times in ten, but another choice of orbitals often changes a share by 10 to 60% of itself, and typically moves a centre by 0.1 eV, or by 0.3 for an early metal's d and 0.7 for a metal's p."}, "notes": ["Our DFT code projects the states on free atoms' orbitals, made orthogonal by Löwdin's method, and our own script averages over energy, so counts and shares are approximate.", "A shell's centre is the mean energy of the middle 80% of its filled states, over all its element's atoms, and its marks are the means around their 10% and 90% points. Its count includes its share of the bonds, so a formally empty shell has one too.", "Energies are from the Fermi level, and states are counted down to −12 eV, or −17 for Ba 5p, La 5d, Sn 5s and Sn 5p. A shell may have gaps between its marks, so its centre is a mean and needn't be a level. Weight in a distant band can pull a mark far out, and the centre too.", "Densities of states are of both spins, and are converged to about 5%, except beside narrow peaks and in dips. Those at the Fermi level are averaged over about 0.1 eV, so beside a steep edge they take in its tail.", "The rest of the states lies in shells that aren't named, such as most elements' outer s, or in no orbital, as between the atoms. Most metals' empty p shells aren't projected on, so their neighbours' counts and shares take in part of that weight.", "The empty d shell of Ba is projected on for the shares, and not for the counts.", "The d shells of Ba and La are wide enough to take in part of the neighbours' states, so their weight in the filled states and at the Fermi level can be too high.", "The f shell of La is empty in the free atom, so its count is mixed in from other states, and its weight in the filled states and at the Fermi level depends much on the projection.", "These states are calculated without spin–orbit coupling, which would split Ba 5p and Sn 5p."], "values": {"filled_shells": {"Ba 5p": {"electrons_per_atom": 6.0, "centre_eV": -14.25, "lower_mark_eV": -14.3, "upper_mark_eV": -14.2}, "La 5d": {"electrons_per_atom": 2.6, "centre_eV": -2.16, "lower_mark_eV": -5.9, "upper_mark_eV": -0.2}, "La 4f": {"electrons_per_atom": 0.1, "centre_eV": -1.55, "lower_mark_eV": -3.6, "upper_mark_eV": -0.3}, "Sn 5s": {"electrons_per_atom": 1.6, "centre_eV": -7.6, "lower_mark_eV": -8.1, "upper_mark_eV": -5.7}, "Sn 5p": {"electrons_per_atom": 3.9, "centre_eV": -2.15, "lower_mark_eV": -3.8, "upper_mark_eV": -1.1}}, "states_at_the_fermi_level_per_eV_per_atom": 0.51, "mean_states_per_eV_per_atom_in_ranges_from_the_fermi_level": {"−1.5 to 0 eV": 0.37, "−0.3 to 0 eV": 0.44, "0 to 0.3 eV": 0.5, "0 to 1.5 eV": 0.84}, "shares_at_the_fermi_level_percent": {"La 5d": 47, "Ba 5d": 22, "Sn 5p": 13, "La 4f": 3, "Sn 5s": 1, "the rest": 14}, "states_at_the_fermi_level_per_eV_per_atom_of_its_element": {"Ba 5d": 0.66, "La 5d": 1.44, "La 4f": 0.089, "Sn 5s": 0.013, "Sn 5p": 0.2}}, "structure": {"cell": {"a": 5.008, "c": 8.635}, "sites": [["Ba", "1a", 0, 0, 0], ["La", "1b", 0, 0, 0.5], ["Mg", "2d", "1/3", "2/3", 0.3027], ["Sn", "2d", "1/3", "2/3", 0.7255]], "relaxed_in": "r²SCAN", "starting_structure": "a calculated one from the Alexandria database"}, "ground_state": {"method": "r²SCAN", "program": "our DFT code", "energy_above_hull_meV_per_atom": 64, "magnetic_order": "none"}, "notes_on_the_results": {"notes": ["Within 1.5 eV of the Fermi level the density of states, per eV and atom and averaged over about 0.1 eV, is highest (1.96) at the upper end of that range. Within 1.5 eV of the Fermi level it is lowest (0.11) at −0.65 eV."]}, "run_times": {"this_property": ["Our DFT code, r²SCAN single point with density of states, 2 runs (6 atoms, 256 k-points, 1,800-point k-mesh for the density of states): 10 to 13 s each on 16 vCPUs (AMD EPYC).", "Of these, the runs added for the analysis of the shells (methods run: r²SCAN) used 2.7 vCPU-minutes.", "Of these, the runs added for the analysis of the Fermi level (methods run: r²SCAN) used 3.5 vCPU-minutes.", "A calculation may also rest on runs that weren't added for it."]}}